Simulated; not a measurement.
{"formula": "CaCu2Zn3", "space_group": "P6/mmm", "property": "relaxed structure and formation energy", "method": {"name": "r²SCAN", "program": "dft", "known_error": "On alloys and other crystals with few anions or none in our tests, it missed measured formation enthalpies by 0.05 eV per atom and volumes by 1.5% on average. Its competing phases and elements may have used any of our builds. Put on one zero, their energies agreed within 0.13 meV per atom in nine of ten, but about one magnetic run in fifty ended in another state."}, "notes": ["A learned potential took the relaxation's first steps, and DFT finished it. No distortion of lower symmetry was looked for, except any that an order of spins or orbitals brings, so the crystal may be unstable against one.", "The hull is built from a list of measured and predicted phases of these elements, in the same method. Most of those were relaxed by a learned potential and then loosely by DFT, which in a few left the potential's cell as it was.", "In our tests the cohesive energies of 22 transition metals missed by 0.4 eV per atom on average, and a compound carries its elements' errors in proportion.", "The states at the Fermi level are averaged over about 0.1 eV.", "The formation energy is relative to fcc Ca, fcc Cu and hcp Zn.", "Our list of phases has no other structure of this formula, so none was compared."], "values": {"formation_energy_eV_per_atom": -0.239, "energy_above_hull_meV_per_atom": 0, "cohesive_energy_eV_per_atom": 2.62, "band_gap_eV": 0.0, "states_at_fermi_level_per_eV_per_atom": 0.39, "unenhanced_sommerfeld_coefficient_mJ_per_K2_per_mol_of_atoms": 0.93, "density_g_per_cm3": 6.26, "volume_Å3_per_atom": 16.06, "magnetic_order": "none", "dimensions_of_bonding": 3, "is_polar": false, "nearest_neighbours_Å": {"Cu–Zn": 2.54, "Ca–Cu": 3.01}, "neighbours": {"Ca": "6 Cu at 3.01 Å and 12 Zn at 3.31 Å", "Cu": "6 Zn at 2.54 Å, 3 Ca at 3.01 Å and 3 Cu at 3.01 Å", "Zn": "4 Cu at 2.54 Å, 4 Zn at 2.61 Å and 4 Ca at 3.31 Å [icosahedron]"}, "lowest_mixture_of_other_formulas": [{"formula": "Ca2Cu5Zn5", "space_group": "Pmmm", "share_of_atoms": 0.8, "formation_energy_eV_per_atom": -0.22, "structure_is_from": "Alexandria"}, {"formula": "CaZn5", "space_group": "P6/mmm", "share_of_atoms": 0.2, "formation_energy_eV_per_atom": -0.263, "structure_is_from": "the Materials Project"}], "energy_above_that_mixture_meV_per_atom": -11}, "structure": {"cell": {"a": 5.211, "c": 4.099}, "sites": [["Ca", "1a", 0, 0, 0], ["Cu", "2c", "1/3", "2/3", 0], ["Zn", "3g", 0.5, 0, 0.5]], "relaxed_in": "r²SCAN", "before_relaxation": {"source": "a calculated one from the Alexandria database", "space_group": "P6/mmm", "cell": {"a": 5.257, "c": 4.181}, "sites": [["Ca", "1a", 0, 0, 0], ["Cu", "2c", "1/3", "2/3", 0], ["Zn", "3g", 0.5, 0, 0.5]]}}, "notes_on_the_results": {"notes": ["The relaxed crystal is itself among the listed phases, one from Alexandria.", "No lower state came from starting with parallel spins."]}, "run_times": {"relaxation_and_ground_state": ["The learned potential PET-MAD, first guess at the structure, which DFT may not use (6 atoms): 12 s on 4 vCPUs (Intel Xeon).", "r²SCAN single point, 5 runs (6 atoms): from 7 s (441 k-points, light settings) to 11 s (1,200 k-points) on 4 vCPUs (AMD EPYC), summing to 43 s.", "r²SCAN relaxation (6 atoms, 441 k-points, 4 steps): 11 s on 4 vCPUs (AMD EPYC).", "r²SCAN relaxation (6 atoms, 1,200 k-points, 4 steps): 9 s on 16 vCPUs (AMD EPYC).", "r²SCAN single point with band energies (6 atoms, 640 k-points, bands at 209 k-points): 11 s on 4 vCPUs (AMD EPYC).", "Together these used 7.5 vCPU-minutes."]}}